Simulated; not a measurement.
{"formula": "Cs2KUTe4", "space_group": "P2/m", "property": "effective masses", "method": {"name": "r²SCAN+rVV10 without spin–orbit coupling or phonons, as the bare bands' conductivity masses, averaged over each edge's carriers at 300 K", "program": "The DFT code and BoltzTraP2 26.3.1"}, "notes": ["A carrier's mass is the harmonic mean over directions.", "The distance to the next band is the least at one k-point, among the states within 0.1 eV of the edge.", "The moments are held in their order, which a real crystal may have lost at 300 K. Another order, even of nearly the same energy, can halve or double a heavy mass.", "Values are capped at 50 mₑ. A heavier mass is only rough, and the interpolation's noise can make it far too light.", "In reality an actinide's 5f bands are much changed by spin–orbit coupling and by correlation, which are left out, so the figures for any edge that is made of them are only a rough guide.", "The remaining notes are on the crystal's structure and ground state.", "A partly filled 5f shell has several states in r²SCAN, and a calculation can end in one that is up to 0.1 eV per atom above the lowest, with another gap and another ranking of the magnetic orders.", "The ground state's moments on uranium are the spins alone, without the orbital moments that spin–orbit coupling brings. The real moments on uranium, and their order, may be quite different, or they may vanish.", "r²SCAN+rVV10 can choose the wrong magnetic order, or give one to a crystal that really has none."], "caution": "Some of these results are doubtful; see the notes after them.", "structure": {"cell": {"a": 8.446, "b": 4.671, "c": 9.088, "beta": 106.57}, "sites": [["Cs", "1a", 0, 0, 0], ["Cs", "1e", 0.5, 0.5, 0], ["K", "1f", 0, 0.5, 0.5], ["U", "1g", 0.5, 0, 0.5], ["Te", "2m", 0.2789, 0, 0.6959], ["Te", "2n", 0.3013, 0.5, 0.3129]], "relaxed_in": "r²SCAN+rVV10", "starting_structure": "a calculated one from the Alexandria database"}, "values": {"electron_mass_mₑ": 3.5, "electron_masses_by_direction_mₑ": {"along b": 1.2, "at 12° from [101]": 31, "at 16° from [10−1]": "over 50"}, "electron_density_of_states_mass_mₑ": 6.6, "effective_density_of_conduction_states_at_300_K_per_cm3": 4.2e+20, "distance_to_the_next_conduction_band_of_its_spin_eV": 0.06, "hole_mass_mₑ": 1.2, "hole_masses_by_direction_mₑ": {"at 8° from c": 0.9, "along b": 1.1, "at 8° from the normal to the bc plane": 2.1}, "hole_density_of_states_mass_mₑ": 1.2, "effective_density_of_valence_states_at_300_K_per_cm3": 3.1e+19, "distance_to_the_next_valence_band_of_its_spin_eV": 0.23}, "ground_state": {"method": "r²SCAN+rVV10", "program": "dft", "energy_above_hull_meV_per_atom": 68, "magnetic_order": "antiferromagnetic"}, "notes_on_the_results": {"notes": ["Electrons: 1.21 mₑ along b, 30.7 at 12° from [101] and 110 at 16° from [10−1], with a harmonic mean of 3.46. Their density-of-states mass, with all bands and valleys, is 6.57 mₑ. At the edge's own wavevector, the next band of its spin lies 0.26 eV higher. Among the states within 0.1 eV of the edge, that vertical distance falls to about 0.06 eV.", "The gap of these bands, 0.35 eV, is well under HSE06's, 0.94, so their edges may be other states than the real ones, or have other shapes.", "The magnetic cell is twice as large as the crystal's primitive cell. That folds the bands, so the next band can be the same one, brought from another wavevector.", "The remaining notes are on the crystal's structure and ground state.", "In r²SCAN+rVV10, a gap as narrow as this crystal's is often half the real one, or less."], "on_the_method": {"known_error": "We have no test on magnets or on bands as narrow as its electrons', whose masses depend strongly on the functional, and whose real carriers often hop as small polarons."}}, "run_times": {"this_property": ["r²SCAN+rVV10 single point with band energies, 5 runs (16 atoms, 150 k-points, spin-polarised): from 73 s (bands at 32 k-points) to 3.5 min (bands at 320 k-points) on 16 vCPUs, summing to 10 min.", "BoltzTraP2, band interpolation and Boltzmann transport (16 atoms, 14 bands, 479 irreducible k-points): 4 s on 4 vCPUs (AMD EPYC).", "Together these used 2.8 vCPU-hours."]}}